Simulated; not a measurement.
{"material": "amorphous Ta₅₀Ti₃₀La₂₀ oxide", "nominal_atomic_percent": {"La": 6.35, "O": 68.25, "Ta": 15.87, "Ti": 9.52}, "how_its_cells_were_made": "The learned potential PET-MAD-S 1.6 cooled 6 melts of about 99 atoms (starting temperature 3900 to 4300 K) at 86 to 95 K/ps, with its pressure corrected to DFT's, to 45% of their starting temperature, and then to 300 K in a few ps. VASP, in r²SCAN+rVV10 without spin, then relaxed each glass's atoms and volume at 0 K. Springs kept the hot anions from pairing. So fast a quench leaves more disorder than a real glass has, and the composition may really crystallise or unmix.", "cells": 6, "density": {"method": "The volume that VASP's r²SCAN+rVV10 gave after the learned potential's quench.", "known_error": "It was 4% from the measured density (root mean square) in 45 oxide glasses and dense films.", "g_per_cm3": 6.68}, "thermal_conductivity": {"method": "Calculated by the harmonic theory of Allen and Feldman, in r²SCAN+rVV10 without spin, by our plane-wave PAW DFT code. That relaxed each cell's atoms again at its volume, to 0.003 eV/Å, and found its force constants by perturbation theory, at 500 eV and Γ. They were interpolated to 4×4×4 wavevectors, with the long-ranged forces of the Born charges. A mode's diffusivity sums its couplings to the others by the heat flux, and we gave that sum's delta function a Gaussian's standard deviation of 1.1 meV, which is four spacings of the lower half of the modes. The modes have Bose–Einstein statistics, and the structure is frozen at every temperature. Anharmonicity, the long free paths of sound waves, any electrons' heat and a film's interfaces are left out.", "known_error": "It usually reads low, and it failed its check on films. For about 55 bulk oxide glasses at room temperature, it gave a median 0.8 of the measured value, and 0.65 to 1.1 for eight in ten. About a quarter of those were measured as diffusivities, which we multiplied by our own heat capacities. For 19 oxide and nitride films the median was 0.8 too, but that range was 0.5 to 1.6, and it predicted the changes between one laboratory's films no better than assuming none. In–Zn and In–Ga–Zn oxides read 0.45 to 0.75, and no oxide of Hf or Zr could be checked. Other temperatures are nearly unchecked, and the cold values can be much lower still, as Si₃N₄'s was at 100 K.", "numerical_tests": "In tests on three to fourteen oxide cells each, other k-points, a higher cutoff or HSE06 moved the value at 300 K by under 2%. Twice the atoms moved Al₂O₃'s by 2%, and SiO₂'s by −1 ± 8%. VASP's force constants, with our own sum, agreed within 3% in two cells.", "cautions": ["Some of these results are doubtful; see the notes after them."], "at_300_k_w_per_m_k": 0.772, "its_standard_error_over_the_cells": 0.02, "by_cell_at_300_k_w_per_m_k": {"1": 0.774, "2": 0.799, "3": 0.818, "4": 0.823, "5": 0.688, "6": 0.73}, "thermal_diffusivity_at_300_k_mm2_per_s": 0.328, "by_temperature_w_per_m_k": {"100 K": 0.385, "150 K": 0.531, "200 K": 0.638, "250 K": 0.716, "300 K": 0.772, "400 K": 0.844, "500 K": 0.885, "600 K": 0.91}, "notes_on_the_results": {"cautions": ["In cells 1 and 4, some interpolated modes away from Γ are imaginary, and are left out."]}}, "minimum_thermal_conductivity": {"method": "Cahill and Pohl's formula, for comparison, with the speeds of sound from Voigt's averages of VASP's r²SCAN+rVV10 elastic constants. For those a learned potential proposed how the ions follow a strain.", "known_error": "For about 75 oxides and nitrides, the value at 300 K was a median 1.0 times the measured one, and 0.7 to 1.6 for eight in ten. Such cells' Young's moduli average about a fifth under the measured ones, so the speeds are probably a tenth low.", "longitudinal_and_transverse_speeds_km_per_s": [4.52, 2.42], "at_300_k_w_per_m_k": 0.85, "at_high_temperature_w_per_m_k": 0.93}, "thermodynamics": {"method": "Our harmonic sums over the same r²SCAN+rVV10 modes of our DFT code, at constant volume.", "known_error": "They weren't checked against measurements. They leave out anharmonicity, expansion, the glass transition and the configurational entropy.", "heat_capacity_j_per_g_k": {"100 K": 0.151, "150 K": 0.223, "200 K": 0.279, "250 K": 0.321, "300 K": 0.352, "400 K": 0.393, "500 K": 0.417, "600 K": 0.432}, "vibrational_entropy_at_300_k_j_per_k_and_mole_of_atoms": 20.3, "zero_point_energy_mev_per_atom": 69.6}, "vibrations": {"method": "Our sums over the same harmonic r²SCAN+rVV10 modes and Allen–Feldman diffusivities of our DFT code, with the cells pooled. A participation ratio is 1 where all atoms share a mode's energy equally.", "known_error": "They weren't checked against measurements. In four cells of various glasses, VASP's wavenumbers agreed within about 5 cm⁻¹ (root mean square). So small a cell describes the lowest band poorly, and overstates a localised mode's participation ratio.", "columns": ["per cent of the modes", "their mean diffusivity in mm²/s", "per cent of the conductivity at 300 K", "their mean participation ratio at Γ", "per cent of the infrared intensity at Γ, by the Born charges of every cell"], "by_wavenumber_per_cm": {"0 to 50": [2.4, 0.693, 6.8, 0.16, 0.2], "50 to 100": [8.2, 0.445, 14.7, 0.21, 1.0], "100 to 150": [8.9, 0.365, 12.9, 0.28, 2.3], "150 to 200": [8.7, 0.322, 10.8, 0.39, 4.5], "200 to 250": [8.5, 0.304, 9.6, 0.41, 6.9], "250 to 300": [8.0, 0.322, 9.1, 0.41, 9.0], "300 to 350": [7.5, 0.309, 7.8, 0.4, 8.7], "350 to 400": [7.4, 0.308, 7.2, 0.37, 7.7], "400 to 450": [6.7, 0.285, 5.5, 0.34, 6.3], "450 to 500": [5.5, 0.234, 3.5, 0.29, 5.7], "500 to 550": [4.5, 0.214, 2.4, 0.24, 7.9], "550 to 600": [4.2, 0.238, 2.3, 0.21, 10.1], "600 to 650": [4.1, 0.254, 2.1, 0.24, 10.1], "650 to 700": [4.1, 0.242, 1.8, 0.22, 8.1], "700 to 750": [2.2, 0.286, 1.0, 0.22, 4.0], "750 to 800": [2.1, 0.32, 0.9, 0.24, 2.4], "800 to 850": [2.5, 0.258, 0.8, 0.19, 2.1], "850 to 900": [2.1, 0.208, 0.5, 0.14, 1.5], "900 to 950": [1.8, 0.147, 0.3, 0.1, 1.4], "950 to 1000": [0.5, 0.057, 0.0, 0.06, 0.2]}}, "dielectric_response": {"method": "Perturbation theory in r²SCAN+rVV10 by our DFT code, on a shifted 2×2×2 mesh, with the ions' part from the harmonic modes at Γ. One soft mode can dominate that part in a cell, so these are medians over every cell.", "known_error": "These weren't themselves checked against measurements. In 356 oxide cells both constants were a median 2% above those of a method in VASP, whose static constant erred by about 25% against measured oxides. That one was 1.6 to 1.8 times too high for five of nine films with much La or Zr, and only 0.4 to 0.6 of the four highest measured constants, those of Nb₂O₅, SrTa₂O₆, LaLuO₃ and a bismuth borate.", "electronic_dielectric_constant": 4.63, "static_dielectric_constant": 25.2, "mean_born_charges_e": {"La": 4.54, "O": -2.54, "Ta": 6.18, "Ti": 4.86}}, "run_times": ["r²SCAN+rVV10 relaxation, perturbation theory with a field and Allen–Feldman sums in our DFT code, 6 runs (97 to 101 atoms): 572 to 703 s each on 16 vCPUs (AMD EPYC)."]}